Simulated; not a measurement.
{"property": "core-level binding energies and their shifts (XPS)", "surface": "hydroxylated rutile SnO₂(110), with 4.7 terminal OH and 4.7 bridging OH per nm²", "species": "What this step leaves on the surface.", "step": "Surface group's replacement, on hydroxylated rutile SnO₂(110), with 4.7 terminal OH and 4.7 bridging OH per nm²: H₂S replaces a surface OH with SH, releasing H₂O", "equation": "OH* + H₂S → SH* + H₂O", "notation": "A star marks what is bound to the surface.", "molecules": ["H₂S, hydrogen sulfide", "H₂O, water"], "structure_from": "r²SCAN+rVV10 in our DFT code relaxed it, after a search with a learned potential. In that functional the step's energy is -0.13 eV, where a negative one is downhill. That doesn't show that the step occurs, and the product may have lower forms.", "series": ["Core levels after a step on several surfaces: H₂S replaces a surface OH with SH, releasing H₂O, changing the surface", "Core levels after a step on hydroxylated rutile SnO₂(110), with 4.7 terminal OH and 4.7 bridging OH per nm²: HY replaces a surface OH with Y, releasing H₂O, changing the molecule HY"], "slab": "The slab was cut from the bulk crystal, with 4 trilayers, of which the lowest 2 are held. Water was split on it, at places that were sought with the learned potential PET-MAD and ranked in r²SCAN+rVV10. Its back has the same ending, which is held too. Here its cell has 107 O, 48 Sn, 24 H and S in all, on 1.29 nm², which makes 0.78 of the added species per nm². Binding on this face changes with the number of layers. On the bare slab, split water is bound about 0.1 eV (6%) more weakly than with five or six.", "definition": "A binding energy is the energy that takes one electron out of that atom's core shell, with the other electrons relaxed and the nuclei held, as in the main line of an X-ray photoelectron spectrum (XPS). It counts from the clean face's vacuum level, with the substrate's own lines held where they are on the clean face, as spectra are aligned in practice. A measured spectrum counts from the sample's Fermi level, and so lies several eV lower, so it's the distances between the lines here, the substrate's included, that compare with one. A shift is this line less the other, so that a positive one is a higher binding energy. Its initial-state part is the change in the depth of the shell's Kohn–Sham level without a hole, and its final-state part is the rest, which is negative where the hole is better screened. Satellites, multiplets and vibrations are left out.", "method": "Plane-wave PAW DFT in VASP 6.6.1, in r²SCAN, HSE06 and PBEsol, all on that one structure, with a cutoff of 450 eV, real-space projectors, Gaussian smearing of 0.05 eV, the Γ point, and the Coulomb kernel cut off across the vacuum. The PAW files are O, Sn_d, H and S_GW. Each energy is the difference of two self-consistent total energies, with and without the hole (ΔSCF). The hole is spherical and has no spin, and the rest of the core is frozen. The runs have no spin. The electron leaves the slab. Our own classical correction turns the thin slab, with a hole in every cell, into a thick solid with one hole. It treats the hole as a charge in a layered dielectric (after Komsa and Pasquarello, Phys. Rev. Lett. 110, 095505, 2013), whose permittivity is the slab's own answer to a field in r²SCAN. With a hole the bands' fillings are held, with few or no empty bands, so VASP's warnings of too few bands and of their order are expected. The energy is minimised until a step gains under 3 meV, or for at most 16 steps (twice, if those still gain over 30), in PBEsol from the ground state's orbitals, and then in each other functional from the last one's. That aims at the state which grows out of the ground state, though where the hole pulls an empty level down, electrons can drift into it. Charges are Bader's, from critic2, and count the hole's own. They're only a rough guide to a shift, since a hole makes its atom's basin swell, and the border between two atoms of one element moves easily. So a species' gain of Bader electrons overstates what the hole draws from the slab, most of all where its atom is bonded to the surface. A bond here is a distance within about 0.4 Å of the sum of two covalent radii.", "scale": "The calculation gives only differences, so each functional is made to match one measured line of each element, which no shift depends on: S 2p3/2 at 170.2 eV in H2S gas (as given by Jolly, 1980); Sn 3d5/2 at 484.9 eV from the Fermi level in white tin (as given by the X-Ray Data Booklet), with HSE06 made to match r²SCAN on SnMe4 gas instead; O 1s at 539.9 eV in H2O gas (as given by Ozaki et al., 2016). ", "known_errors": "Our lab check was on OH, water and small molecules on oxides, half of them on TiO₂. r²SCAN missed 14 measured shifts between two lines of one element in one sample by 0.30 eV on average, or 11% of their mean size (HSE06 by 0.31 eV and PBEsol by 0.29 eV), and by 1.1 at most, and had the right sign in 14 of the 14 of 0.2 eV or more. It missed 4 distances between lines of unlike elements by 0.34 eV on average, or 0.16% (HSE06 by 0.26 eV and PBEsol by 0.53 eV), and by 0.5 at most. That met our own marks. It had no case like this one, with such a species on this sort of substrate, so these values' errors may be larger. The scale of Sn is set in a metallic crystal, and carries over to other materials less well. On such scales r²SCAN's binding energies of gases were off from measurements by -0.1 to +0.1 eV for Sn, -1.2 to -0.3 eV for Ti, -1.1 to -0.3 eV for Cr, +0.3 to +0.4 eV for Fe and +0.2 to +0.9 eV for Co (at most 0.3%), and no other element was tested. A distance between such a line and another element's has that error too, and shifts between like compounds should be surer. On the molecules by which we chose the PAW files, r²SCAN's shifts differed on average from those of all-electron PySCF, whose whole core relaxes, by 0.29 eV for S (6%; 6 molecules; 0.05 eV in the final-state part alone), 0.03 eV for Sn (1%; 5 molecules; 0.17 eV in the final-state part alone) and 0.03 eV for O (2%; 8 molecules; 0.05 eV in the final-state part alone). In tests on a few insulators and semiconductors, a line moved by 0.03 eV on average and 0.16 at most with the holes twice as far apart, at the same coverage (21 holes, in PBEsol); by 0.03 eV on average and 0.10 at most with a thicker slab (9 holes, in PBEsol); by 0.01 eV on average and 0.08 at most with a finer k-mesh (15 holes, in PBEsol); by 0.03 eV on average and 0.13 at most with a cutoff of 600 eV and exact projectors (9 holes, in r²SCAN). Between our thin slabs of one compound, the distance of the substrate's own lines from each other varies by up to about 0.4 eV (0.7 in SrTiO₃). No shift of a surface species from a free molecule was checked against measurements, and such a one also has the error of the face's vacuum level. The lines are for this coverage, and include the field of the species in the other cells. In three PBEsol tests outside metals, a quarter of the coverage moved a line by 0.14 to 0.37 eV, or 14 to 27% of the species' change to the vacuum level. A line also depends on its structure: bonds 0.02 Å shorter moved one molecule's Hf 4f by 0.22 eV.", "substrate": {"about": "Its own lines are of a hole on one atom near the clean slab's middle, which is only 7 Å under its outermost atoms, moved by their initial-state shifts to the mean of that element's atoms there.", "binding_energy_eV": {"Sn 3d5/2": {"r²SCAN": 492.1, "HSE06": 492.29, "PBEsol": 491.76}, "O 1s": {"r²SCAN": 536.0, "HSE06": 536.03, "PBEsol": 535.94}}, "electronic_permittivity_in_the_slab's_middle_in_r²SCAN": 3.9, "change_of_the_vacuum_level_from_the_clean_face's_in_r²SCAN_eV": 0.05}, "lines": [{"line": "S 2p3/2", "atom": "S1", "which_is": "S in SH, bonded to H, and to Sn of the surface", "atoms_like_it_with_itself": 1, "bond_lengths_ang": {"H": [1.35], "surface Sn": [2.47]}, "hydrogen_bonds": ["accepted from O, 2.19 Å from the H", "accepted from O, 2.68 Å from the H", "donated to O, 2.11 Å from the H"], "height_over_the_clean_face's_outermost_heavy_atom_ang": 0.6, "binding_energy_eV": {"r²SCAN": 167.36, "HSE06": 167.43, "PBEsol": 167.32}, "shifts": [{"from": "free H2S's S bonded to 2 H", "eV": {"r²SCAN": -2.84, "HSE06": -2.77, "PBEsol": -2.88}, "initial-state_part_in_r²SCAN_eV": -0.27, "final-state_part_in_r²SCAN_eV": -2.57}], "in_r²SCAN": {"bader_charge_without_and_with_the_hole_e": [-0.52, -0.33], "species'_gain_of_bader_electrons_with_the_hole": 0.43, "correction_for_the_hole's_images_already_included_eV": 3.05}}, {"line": "Sn 3d5/2", "atom": "Sn2", "which_is": "surface Sn bonded to 5 O, and to S of the species", "atoms_like_it_with_itself": 1, "bond_lengths_ang": {"O": [2.08, 2.08, 2.08, 2.09, 2.1], "species S": [2.47]}, "height_over_the_clean_face's_outermost_heavy_atom_ang": -1.9, "binding_energy_eV": {"r²SCAN": 492.19, "HSE06": 492.33, "PBEsol": 491.86}, "shifts": [{"from": "the substrate's own line", "eV": {"r²SCAN": 0.08, "HSE06": 0.04, "PBEsol": 0.09}, "initial-state_part_in_r²SCAN_eV": 0.09, "final-state_part_in_r²SCAN_eV": -0.01}], "in_r²SCAN": {"bader_charge_without_and_with_the_hole_e": [2.39, 2.64], "correction_for_the_hole's_images_already_included_eV": 2.89}}], "agreement_of_the_functionals": {"shifts_whose_sign_they_agree_on": 1, "shifts_whose_sign_they_disagree_on": 0, "other_shifts_within_0.1_eV_of_zero_in_one_or_more": 1, "their_mean_span": "0.08 eV, or 5% of the shifts' mean size"}, "clean_face's_top_atoms'_binding_energies_in_r²SCAN_eV": ["Sn bonded to 6 O, 2.0 Å deep: 492.19"], "structure": {"about": "In Å, with z along the outward normal. The atoms with lines are numbered, and the rest of the species and the slab's nearest atoms follow.", "cell_ang": [[11.709, 0.0, 0.0], [4.018, 10.997, 0.0], [0.0, 0.0, 26.0]], "atoms": ["S1 0.00 0.00 0.00", "Sn2 0.17 -0.35 -2.44", "H -1.01 -0.89 0.14", "O 0.23 -0.45 -4.52", "O -1.90 -0.19 -2.67", "O 0.72 1.64 -2.67", "O -0.40 -2.37 -2.37", "O 2.26 -0.51 -2.37", "O -2.81 -1.76 -0.54", "H -1.25 1.67 -0.65", "H 2.35 1.30 0.02", "H -3.39 -2.43 -0.16", "H -3.77 -0.32 -0.80", "O -1.72 2.35 -1.21", "Sn 2.79 1.50 -2.50", "Sn -2.47 -2.18 -2.49", "O 2.64 2.02 -0.54", "O 2.02 -3.00 -3.85"]}, "run_times": ["the ground state of a slab in VASP, in PBEsol and then r²SCAN and then HSE06, with its answer to a field (180 atoms): 4,990 s on 16 vCPUs (AMD EPYC).", "a core hole of a slab in VASP, in PBEsol and then r²SCAN and then HSE06, 2 runs (180 atoms): 3,443 to 4,013 s each on 16 vCPUs (AMD EPYC)."]}